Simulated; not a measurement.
{"material": "amorphous Al₅₅Ge₄₀Si₅ oxide", "nominal_atomic_percent": {"Al": 20.18, "Ge": 14.68, "O": 63.3, "Si": 1.83}, "how_its_cells_were_made": "The learned potential PET-MAD-S 1.6 cooled 6 melts of about 99 atoms (starting temperature 3300 to 3700 K) at 72 to 81 K/ps, with its pressure corrected to DFT's, to 45% of their starting temperature, and then to 300 K in a few ps. VASP, in r²SCAN+rVV10 without spin, then relaxed each glass's atoms and volume at 0 K. Springs kept the hot anions from pairing. So fast a quench leaves more disorder than a real glass has, and the composition may really crystallise or unmix.", "cell": "Number 5 of 6. One cell's values scatter about the glass's.", "atoms_in_the_cell": {"Al": 20, "Ge": 15, "O": 62, "Si": 1}, "structure": {"method": "A learned potential's quench, last relaxed in r²SCAN+rVV10 by our DFT code.", "cubic_cell_side_angstrom": 10.766, "positions_angstrom": {"Al": [[8.1, 7.02, 3.23], [5.25, 6.96, 10.08], [3.11, 0.76, 0.85], [2.58, 7.8, 8.6], [4.43, 4.72, 4.38], [5.39, 9.65, 10.7], [5.89, 7.52, 4.71], [8.25, 0.12, 0.2], [5.27, 1.28, 6.68], [10.46, 5.92, 4.82], [9.12, 4.02, 2.87], [5.05, 6.07, 2.05], [8.04, 5.33, 8.69], [2.32, 2.96, 6.2], [5.81, 9.03, 7.67], [0.52, 4.07, 8.77], [6.79, 2.05, 9.76], [10.52, 7.98, 2.0], [8.04, 7.67, 0.2], [0.82, 0.15, 5.05]], "Ge": [[6.05, 5.86, 6.98], [3.43, 4.85, 8.43], [3.94, 2.02, 8.87], [10.43, 6.66, 7.69], [2.83, 8.38, 0.89], [8.89, 9.31, 8.55], [0.13, 0.32, 1.78], [7.15, 4.55, 0.3], [0.72, 4.9, 1.11], [7.47, 1.42, 4.25], [9.7, 1.35, 8.31], [5.42, 2.64, 2.03], [9.12, 9.24, 4.71], [3.63, 9.37, 5.75], [10.02, 2.76, 5.62]], "O": [[4.68, 4.7, 7.25], [7.65, 5.18, 6.98], [10.12, 8.17, 3.72], [9.09, 5.59, 3.72], [10.59, 3.74, 2.06], [4.57, 8.66, 4.5], [7.54, 3.75, 9.49], [4.92, 8.79, 9.18], [10.25, 9.99, 5.79], [3.98, 1.76, 1.93], [3.66, 6.43, 9.13], [3.74, 3.58, 9.61], [5.86, 7.65, 6.6], [1.26, 6.72, 8.22], [2.48, 10.52, 5.21], [10.2, 10.44, 8.37], [8.87, 2.68, 4.2], [1.16, 4.46, 10.28], [2.13, 8.55, 10.11], [9.27, 0.81, 1.36], [1.44, 1.09, 0.97], [6.7, 1.67, 2.73], [8.64, 9.28, 10.32], [4.97, 10.31, 6.69], [6.06, 2.9, 0.4], [5.66, 5.71, 5.18], [8.67, 7.82, 1.78], [6.37, 8.16, 0.23], [8.4, 1.26, 9.51], [5.69, 5.52, 0.46], [10.64, 4.34, 5.65], [2.0, 7.84, 2.37], [3.61, 0.74, 9.91], [3.25, 3.66, 4.98], [0.0, 6.47, 1.18], [3.84, 6.19, 3.46], [8.06, 10.58, 4.2], [7.42, 9.73, 7.78], [6.49, 0.29, 10.73], [0.29, 9.43, 1.26], [0.22, 0.51, 3.49], [3.03, 8.43, 7.06], [0.24, 2.37, 8.65], [2.27, 5.15, 1.89], [5.68, 1.77, 8.38], [1.97, 4.13, 7.62], [9.88, 5.08, 8.36], [3.89, 9.84, 1.03], [5.15, 4.21, 2.8], [10.08, 7.04, 6.08], [0.85, 1.89, 5.77], [3.55, 1.91, 7.11], [1.27, 6.14, 4.19], [9.2, 7.6, 8.55], [6.32, 1.86, 5.47], [6.34, 6.3, 8.78], [6.34, 6.88, 2.99], [9.0, 1.94, 6.79], [8.22, 5.96, 10.45], [4.12, 7.18, 0.87], [7.74, 8.05, 4.68], [7.77, 4.21, 1.86]], "Si": [[2.28, 6.32, 3.01]]}}, "density": {"method": "The volume that VASP's r²SCAN+rVV10 gave after the learned potential's quench.", "known_error": "It was 4% from the measured density (root mean square) in 45 oxide glasses and dense films.", "g_per_cm3": 3.53}, "thermal_conductivity": {"method": "Calculated by the harmonic theory of Allen and Feldman, in r²SCAN+rVV10 without spin, by our plane-wave PAW DFT code. That relaxed the cell's atoms again at its volume, to 0.003 eV/Å, and found its force constants by perturbation theory, at 500 eV and Γ. They were interpolated to 4×4×4 wavevectors, with the long-ranged forces of the Born charges. A mode's diffusivity sums its couplings to the others by the heat flux, and we gave that sum's delta function a Gaussian's standard deviation of 1.4 meV, which is four spacings of the lower half of the modes. The modes have Bose–Einstein statistics, and the structure is frozen at every temperature. Anharmonicity, the long free paths of sound waves, any electrons' heat and a film's interfaces are left out.", "known_error": "It usually reads low, and it failed its check on films. For about 55 bulk oxide glasses at room temperature, it gave a median 0.8 of the measured value, and 0.65 to 1.1 for eight in ten. About a quarter of those were measured as diffusivities, which we multiplied by our own heat capacities. For 19 oxide and nitride films the median was 0.8 too, but that range was 0.5 to 1.6, and it predicted the changes between one laboratory's films no better than assuming none. In–Zn and In–Ga–Zn oxides read 0.45 to 0.75, and no oxide of Hf or Zr could be checked. Other temperatures are nearly unchecked, and the cold values can be much lower still, as Si₃N₄'s was at 100 K.", "at_300_k_w_per_m_k": 0.891, "along_x_y_and_z_at_300_k_w_per_m_k": [0.913, 0.864, 0.895], "by_temperature_w_per_m_k": {"100 K": 0.437, "150 K": 0.615, "200 K": 0.739, "250 K": 0.827, "300 K": 0.891, "400 K": 0.973, "500 K": 1.02, "600 K": 1.05}}, "dielectric_response": {"method": "Perturbation theory in r²SCAN+rVV10 by our DFT code, on a shifted 2×2×2 mesh, with the ions' part from the harmonic modes at Γ. One soft mode can dominate that part in a cell.", "known_error": "These weren't themselves checked against measurements. In 356 oxide cells both constants were a median 2% above those of a method in VASP, whose static constant erred by about 25% against measured oxides. That one was 1.6 to 1.8 times too high for five of nine films with much La or Zr, and only 0.4 to 0.6 of the four highest measured constants, those of Nb₂O₅, SrTa₂O₆, LaLuO₃ and a bismuth borate.", "electronic_dielectric_constant": 2.78, "static_dielectric_constant": 7.45, "mean_born_charges_e": {"Al": 2.82, "Ge": 3.28, "O": -1.75, "Si": 3.15}}, "run_times": ["r²SCAN+rVV10 relaxation, perturbation theory with a field and Allen–Feldman sums in our DFT code (98 atoms): 478 s on 16 vCPUs (AMD EPYC)."]}